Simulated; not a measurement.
{"formula": "CsK5I6", "space_group": "C2/m", "property": "refractive index and optical absorption", "method": {"name": "r²SCAN with spin–orbit coupling, by independent particles, with the shift that would give HSE06's gap without the coupling, and without excitons, local fields or phonons", "program": "dft", "known_error": "In our tests it missed 15 measured gaps of compounds of Tl, Pb or Bi by 0.4 eV on average, mostly too low, and eight refractive indices were 4% too high."}, "notes": ["Each transition is smeared by 0.1 eV, which limits how well an onset is placed.", "The onsets rest on HSE06's gap, which is too narrow in such halides, and leave out excitons, which lower a real edge and so take back part of that error. In our tests on five, that gap lay from 1.5 eV under the measured edge of absorption to 0.3 above it.", "The remaining notes are on the crystal's structure and ground state.", "The gap of a halide in r²SCAN+rVV10 is typically 25 to 35% too narrow, by our tests.", "With spin–orbit coupling a gap in r²SCAN+rVV10 is usually too narrow, so it needn't be nearer the real one than the gap without."], "values": {"refractive_index_at_long_wavelengths": 1.72, "electronic_permittivity": 2.96, "refractive_index_at_589_nm": 1.76, "birefringence_at_long_wavelengths": 0.0, "birefringence_at_589_nm": 0.0, "abbe_number": 26, "onset_of_direct_absorption_at_1_per_μm_eV": 4.7, "onset_above_band_gap_eV": 0.05, "onset_of_direct_absorption_at_10_per_μm_eV": 5.58, "direct_absorption_at_589_nm_per_μm": 0, "efficiency_of_an_ideal_solar_cell_0.5_μm_thick_by_direct_absorption_percent": 0.0}, "structure": {"cell": {"a": 8.737, "b": 15.12, "c": 8.725, "beta": 109.57}, "sites": [["Cs", "2a", 0, 0, 0], ["K", "2d", 0, 0.5, 0.5], ["K", "4g", 0, 0.332, 0], ["K", "4h", 0, 0.1619, 0.5], ["I", "4i", 0.2633, 0, 0.7426], ["I", "8j", 0.2385, 0.3255, 0.7406]], "relaxed_in": "r²SCAN+rVV10", "starting_structure": "a calculated one from the Alexandria database"}, "ground_state": {"method": "r²SCAN+rVV10", "program": "dft", "energy_above_hull_meV_per_atom": 16, "magnetic_order": "none"}, "notes_on_the_results": {"notes": ["Every transition is moved up by 0.37 eV, which without the coupling would make the least direct gap 4.96 eV, as in HSE06. The coupling narrows r²SCAN's least direct gap by 0.30 eV, to 4.28 eV, which the shift makes 4.65 eV. It narrows r²SCAN's band gap by 0.30 eV, and the same change turns the 4.96 eV in HSE06 into 4.65 eV.", "The polarisations' onsets lie close together: their spread, from where one reaches 1 per μm to where all do, is 0.01 eV.", "Up to 12 eV, the mean ε₂, smoothed by 0.1 eV, has peaks of 4.3 at 7.1 eV and 4.8 at 8.3 eV.", "Without the coupling, by the same functional and shift, absorption would reach 1 per μm at 4.99 eV, which is 0.03 eV above its band gap of 4.96 eV; the index at 589 nm would be 1.76; the Abbe number would be 27.0; a film's efficiency would be 0.0%."]}, "run_times": {"this_property": ["r²SCAN single point, 2 runs (12 atoms): 20 s (3×3×3 k-mesh) and 44 s (80 k-points) on 4 vCPUs (Intel Xeon).", "r²SCAN single point with band energies (12 atoms, 3×3×3 k-mesh, bands at 48 k-points): 9 s on 16 vCPUs (AMD EPYC).", "r²SCAN single point with band energies (12 atoms, 3×3×3 k-mesh, bands at 5 k-points): 19 s on 4 vCPUs (Intel Xeon).", "HSE06 single point with band energies (12 atoms, 12 k-points, bands at 4 k-points): 15 s on 16 vCPUs (AMD EPYC).", "r²SCAN+SOC single point with band energies (12 atoms, 3×3×3 k-mesh, with a search for the band edges over many further k-points): 14 s on 16 vCPUs (AMD EPYC).", "r²SCAN+SOC single point with independent-particle optics (12 atoms, 60 k-points, 480-point k-mesh for the optics, 334 bands): 6.5 min on 16 vCPUs (AMD EPYC).", "r²SCAN single point with independent-particle optics (12 atoms, 60 k-points, 480-point k-mesh for the optics, 167 bands): 52 s on 16 vCPUs (AMD EPYC).", "r²SCAN single point with independent-particle optics (12 atoms, 36 k-points, 167 bands, k·p interpolation between the k-points): 2.9 min on 4 vCPUs (Intel Xeon).", "Together these used 2.4 vCPU-hours."]}}